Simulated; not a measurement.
{"formula": "C6H18Cl4CoN2", "space_group": "P-1", "property": "orbital make-up of the electronic states", "method": {"name": "r²SCAN+rVV10, with Löwdin's projections of the states", "program": "our DFT code", "known_error": "In our tests on 61 crystals, our DFT code and VASP agreed within 0.05 eV on a centre and 1 point on a share nine times in ten, but another choice of orbitals often changes a share by 10 to 60% of itself, and typically moves a centre by 0.1 eV, or by 0.3 for an early metal's d and 0.7 for a metal's p."}, "notes": ["Our DFT code projects the states on free atoms' orbitals, made orthogonal by Löwdin's method, and our own script averages over energy, so counts and shares are approximate.", "A shell's centre is the mean energy of the middle 80% of its filled states, over all its element's atoms, and its marks are the means around their 10% and 90% points. Its count includes its share of the bonds, so a formally empty shell has one too.", "What a shell has below the lowest energy that is counted, as in the 2s bands of N, O and F, is left out, so its count can be short.", "Energies are from the valence-band top, and states are counted down to −12 eV. A shell may have gaps between its marks, so its centre is a mean and needn't be a level. Weight in a distant band can pull a mark far out, and the centre too.", "The shares of the highest filled and the lowest empty state are means over any states that are degenerate with them. Those within 0.3 eV can differ, since a flatter band nearby can outweigh that state.", "The rest of the states lies in shells that aren't named, such as most elements' outer s, or in no orbital, as between the atoms. Most metals' empty p shells aren't projected on, so their neighbours' counts and shares take in part of that weight.", "The remaining notes are on the crystal's structure and ground state.", "Without a U, the gap in r²SCAN+rVV10 of a compound with moments on an open d shell can be several times too narrow.", "r²SCAN+rVV10 can choose the wrong magnetic order, or give one to a crystal that really has none."], "caution": "The crystal's structure or ground state is in some doubt; see the notes after the results.", "structure": {"cell": {"a": 7.214, "b": 9.714, "c": 9.579, "alpha": 77.96, "beta": 92.63, "gamma": 91.63}, "sites": [["N", "2i", 0.2271, 0.1222, 0.1005], ["N", "2i", 0.2903, 0.7773, 0.4917], ["H", "2i", 0.0376, 0.361, 0.4557], ["H", "2i", 0.0619, 0.528, 0.3456], ["H", "2i", 0.113, 0.1257, 0.1606], ["H", "2i", 0.1861, 0.7984, 0.4133], ["H", "2i", 0.1523, 0.3957, 0.0968], ["H", "2i", 0.2308, 0.5631, 0.721], ["H", "2i", 0.1773, 0.1282, -0.0029], ["H", "2i", 0.2449, 0.8018, 0.5844], ["H", "2i", 0.2323, 0.3796, 0.9301], ["H", "2i", 0.2728, 0.4245, 0.6355], ["H", "2i", 0.2905, 0.0265, 0.1352], ["H", "2i", 0.3996, 0.8439, 0.458], ["H", "2i", 0.3517, 0.6006, 0.4121], ["H", "2i", 0.3416, 0.601, 0.0053], ["H", "2i", 0.3982, 0.2334, 0.2212], ["H", "2i", 0.4902, 0.6252, 0.5621], ["H", "2i", 0.4601, 0.5028, 0.155], ["H", "2i", 0.483, 0.2195, 0.0545], ["Co", "2i", 0.234, 0.0656, 0.7067], ["C", "2i", 0.0166, 0.5319, 0.5659], ["C", "2i", 0.2201, 0.5318, 0.6176], ["C", "2i", 0.2769, 0.3807, 0.0408], ["C", "2i", 0.3483, 0.6275, 0.517], ["C", "2i", 0.3609, 0.2402, 0.1085], ["C", "2i", 0.4147, 0.5024, 0.044], ["Cl", "2i", -0.0001, 0.8208, 0.2185], ["Cl", "2i", 0.1777, 0.8333, 0.793], ["Cl", "2i", 0.262, 0.1118, 0.4688], ["Cl", "2i", 0.4969, 0.1412, 0.8042]], "relaxed_in": "r²SCAN+rVV10", "starting_structure": "a measured one from the Crystallography Open Database"}, "values": {"filled_shells": {"N 2p": {"electrons_per_atom": 3.7, "centre_eV": -8.45, "lower_mark_eV": -9.6, "upper_mark_eV": -5.2}, "H 1s": {"electrons_per_atom": 0.6, "centre_eV": -6.05, "lower_mark_eV": -9.7, "upper_mark_eV": -3.0}, "Co 3d": {"electrons_per_atom": 7.3, "centre_eV": -2.1, "lower_mark_eV": -4.3, "upper_mark_eV": -0.1}, "C 2p": {"electrons_per_atom": 3.0, "centre_eV": -5.26, "lower_mark_eV": -8.8, "upper_mark_eV": -2.9}, "Cl 3p": {"electrons_per_atom": 5.6, "centre_eV": -2.67, "lower_mark_eV": -4.2, "upper_mark_eV": -1.3}}, "shares_within_0.3_eV_of_the_valence_band_top_percent": {"Co 3d": 79, "Cl 3p": 19, "the rest": 1}, "shares_within_0.3_eV_of_the_conduction_band_bottom_percent": {"Co 3d": 82, "Cl 3p": 13, "the rest": 5}, "shares_of_the_highest_filled_state_percent": {"Co 3d": 78, "Cl 3p": 21, "the rest": 1}, "shares_of_the_lowest_empty_state_percent": {"Co 3d": 83, "Cl 3p": 12, "the rest": 5}, "other_spins_edge_below_the_valence_band_top_eV": 0.84, "other_spins_edge_above_the_conduction_band_bottom_eV": 2.18, "top_and_bottom_have_opposite_spins": false}, "ground_state": {"method": "r²SCAN+rVV10", "program": "our DFT code", "energy_above_hull_meV_per_atom": 49, "magnetic_order": "ferromagnetic", "kind_of_order_is_decided_in_this_method": false}, "notes_on_the_results": {"notes": ["The remaining notes are on the crystal's structure and ground state.", "Its volume ends 6% smaller than in the measured structure from which it began. The calculation leaves out thermal and zero-point expansion.", "The magnetic order is undecided, since the lowest states are too close to rank with confidence."]}, "run_times": {"this_property": ["Our DFT code, r²SCAN+rVV10 single point with density of states (62 atoms, 36 k-points, 288-point k-mesh for the density of states, spin-polarised): 6.7 min on 16 vCPUs (Intel Xeon)."]}}